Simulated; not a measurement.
{"formula": "Ca3AlP3", "space_group": "Pnma", "property": "point defect", "of": {"defect": "C on P's site", "site": ["P", "4c", 0.0414, 0.25, 0.3506]}, "method": {"name": "HSE06 supercell at one k-point, with the atoms held where r²SCAN left them after a search in PBEsol, and corrected for its size", "program": "VASP 6.6.1, with our DFT code for the band gap and the permittivities, and pydefect 0.10.1 for the correction", "known_error": "Only two deep acceptors' levels were checked, which were 0.06 and 0.13 eV deeper than measured; it binds localised holes less deeply than our study in r²SCAN, by up to 2 eV in the widest gaps."}, "notes": ["Only the nearest neighbours are listed, so longer bonds may be left out.", "The remaining notes are on the crystal's structure and ground state.", "The gap in r²SCAN is typically 20 to 30% too narrow, by our tests."], "caution": "The crystal's structure or ground state is in some doubt; see the notes after the results.", "structure": {"cell": {"a": 11.985, "b": 4.072, "c": 13.081}, "sites": [["Ca", "4c", 0.0716, 0.25, 0.1043], ["Ca", "4c", 0.2732, 0.25, 0.2902], ["Ca", "4c", 0.3548, 0.25, 0.001], ["Al", "4c", 0.0568, 0.25, 0.7027], ["P", "4c", 0.0414, 0.25, 0.3506], ["P", "4c", 0.0976, 0.25, 0.8822], ["P", "4c", 0.24, 0.25, 0.6271]], "relaxed_in": "r²SCAN", "starting_structure": "a calculated one from the Alexandria database"}, "values": {"host_band_gap_eV": 1.56, "stable_charges": [0, -1], "further_charges_may_be_stable": true, "transition_levels": [{"charges": "0/-1", "above_valence_band_eV": 0.24, "below_conduction_band_eV": 1.32}]}, "ground_state": {"method": "r²SCAN", "program": "our DFT code", "energy_above_hull_meV_per_atom": 0, "magnetic_order": "none"}, "notes_on_the_results": {"notes": ["Charges from +3 to −1 were calculated, in a supercell of 84 atoms whose images lie 12.0 Å apart. There, at one mean-value k-point, away from Γ, VASP relaxed 18 defect structures with PBEsol, and then, with r²SCAN, the best at each charge that the defect held. A relaxation stops, often at its first step in the second functional, once it is predicted to gain under 4 meV more in the first or 8 meV in the second, and that gain is counted. One that runs out of steps may have up to 50 meV left. The size correction (after Kumagai and Oba) uses a static permittivity of 15.0 to 16.9 by axis. Of three sites it is on the one that is lowest at a charge of −1, by 0.33 and 0.74 eV in PBEsol. Its other charges were started only there, and on another site its levels may differ.", "VASP then ran HSE06 on three of the defect's structures and on the perfect cell, with the atoms held. Those are the states that were stable in r²SCAN or might become so, and the hybrid hasn't tested any other charge. The valence-band top is the perfect cell's highest level, moved by r²SCAN's step from its k-point to the true top, and the gap of 1.6 eV is HSE06's by our DFT code.", "As the Fermi level rises through the gap, the defect's charge goes from 0 to −1. (0/−1) lies 0.24 eV above the valence-band top and 1.32 eV below the conduction-band bottom. No positive state was found to be stable in the gap (but no starting structure put a second hole into the first one's distortion).", "Counting from the valence-band top, the study from r²SCAN's energies, in the same gap, has (0/−1) at 0.26 eV. That study's energy at a charge of 0 isn't plain r²SCAN's, whose self-interaction tends to spread a carrier. The trapped hole's energy is taken from its orbital, as calculated in the same structure without that carrier.", "At a charge of −1, it has 2 Al at 2.03 Å and 5 Ca at 2.65 to 3.30 Å, where P had 2 Al at 2.45 Å and 5 Ca at 2.89 to 3.24 Å. At a charge of 0, with one unpaired electron and 62% of the atoms' spin on one C, it has 2 Al at 2.08 Å and 5 Ca at 2.73 to 3.28 Å, where P had 2 Al at 2.45 Å and 5 Ca at 2.89 to 3.24 Å.", "The remaining notes are on the crystal's structure and ground state.", "Learned potentials relaxed some other structures of this formula and put them higher, and DFT didn't calculate them, so one may still be lower."]}, "run_times": {"this_property": ["Our DFT code, r²SCAN single point (28 atoms, 20 k-points): 18 s on 4 vCPUs (AMD EPYC).", "Our DFT code, HSE06 single point (28 atoms, 24 k-points): 2.5 min on 32 vCPUs (AMD EPYC).", "Our DFT code, r²SCAN single point with band energies (28 atoms, 32 k-points, bands at 4 k-points): 25 s on 4 vCPUs (AMD EPYC).", "Our DFT code, r²SCAN DFPT Γ-point phonons, permittivity and Born charges with their ground state (28 atoms, 40 k-points, further k-points of its own for the field's response): 2.8 min on 16 vCPUs (AMD EPYC).", "pydefect, finite-size charge corrections, 24 runs: 2 to 4 s each on 4 vCPUs (AMD EPYC), summing to 67 s.", "Its runs, timed or not, include those on the perfect crystal, and the semilocal search for the defect's structures."]}}